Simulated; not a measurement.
{"formula": "BaSrBiFeO6", "space_group": "F-43m", "property": "band gap", "method": {"name": "HSE06, without phonons or spin–orbit coupling", "program": "dft", "known_error": "In our tests on 44 magnetic insulators of 3d metals, HSE06 missed the measured gap, mostly an edge of absorption, by 0.7 eV on average, and was usually too wide."}, "notes": ["Whether the gap is direct is judged in the zone of the magnetic cell, which is twice as large as the crystal's primitive cell and folds its bands.", "Spin–orbit coupling, which is left out, may narrow or close this gap.", "In our tests on 266 insulators with bismuth, it took 0.45 eV off the gap in the median, and up to 1.7.", "HSE06 can hold up moments and open a false gap in a compound that is really a metal, as many with one d electron or a mixed valence are.", "HSE06 with spin–orbit coupling isn't set up here for magnets.", "The remaining notes are on the crystal's structure and ground state.", "The ground state's two gaps alone don't show whether spin–orbit coupling has inverted the bands.", "r²SCAN+U can choose the wrong magnetic order, or give one to a crystal that really has none."], "caution": "The crystal's structure or ground state is in some doubt; see the notes after the results.", "structure": {"cell": {"a": 8.191}, "sites": [["Ba", "4a", 0, 0, 0], ["Sr", "4b", 0.5, 0.5, 0.5], ["Bi", "4c", 0.25, 0.25, 0.25], ["Fe", "4d", 0.75, 0.75, 0.75], ["O", "24g", 0.5055, 0.25, 0.25]], "relaxed_in": "r²SCAN+U (U = 2.5 eV on Fe)", "starting_structure": "a calculated one from the Materials Project"}, "values": {"band_gap_eV": 1.29, "gap_type": "direct", "least_direct_gap_eV": 1.29, "band_gap_with_spin_orbit_eV": null, "sizes_of_the_largest_moments_within_atomic_spheres_μB": {"Fe": 3.98}}, "ground_state": {"method": "r²SCAN+U", "program": "dft", "energy_above_hull_meV_per_atom": 21, "band_gap_eV": 0.58, "band_gap_with_spin_orbit_eV": 0.61, "magnetic_order": "antiferromagnetic"}, "notes_on_the_results": {"notes": ["The remaining notes are on the crystal's structure and ground state.", "In its magnetic order, a distortion strains the crystal by up to 0.2%, which is averaged out in the structure that is given."]}, "run_times": {"this_property": ["HSE06 single point (20 atoms, 32 k-points, spin-polarised): 37 s on 16 vCPUs (AMD EPYC)."]}}